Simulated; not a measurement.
{"formula": "Ti2NbCu2Zn2", "space_group": "C2/m", "property": "plasma frequency and Fermi velocity", "method": {"name": "r²SCAN", "program": "The DFT code and BoltzTraP2 26.3.1", "known_error": "In our tests on 28 metals, its plasma frequencies missed the measured ones by 13% in the median and were mostly too high, most of all in the magnets Fe and FeSn, at 1.7 and 2.6 times the measured."}, "notes": ["BoltzTraP2 interpolated the bands from 2254 irreducible k-points. The sums over the Fermi surface are at 300 K, without spin–orbit coupling. The plasma frequency is Drude's, unscreened. All electrons are taken to have one mean free path λ, which isn't calculated. Correlations that make electrons heavier are left out.", "These are the figures of the magnetic order that is given, and can change much with that order.", "The remaining notes are on the crystal's structure and ground state.", "r²SCAN can give a metal moments that are too large, or that the real one lacks, and can choose the wrong order."], "structure": {"cell": {"a": 8.948, "b": 4.087, "c": 5.576, "beta": 92.47}, "sites": [["Ti", "4i", 0.4056, 0, 0.2874], ["Nb", "2a", 0, 0, 0], ["Cu", "4i", 0.131, 0, 0.4387], ["Zn", "4i", 0.2973, 0, 0.8209]], "relaxed_in": "r²SCAN", "starting_structure": "a calculated one from the Alexandria database"}, "values": {"plasma_frequency_eV": 2.74, "rms_fermi_velocity_1e5_m_per_s": 2.76, "resistivity_times_mean_free_path_1e-16_ohm_m2": 19.8, "lowest_plasma_frequency_eV": 1.83, "highest_plasma_frequency_eV": 3.15, "resistivity_times_mean_free_path_along_best_axis_1e-16_ohm_m2": 14.8, "resistivity_times_mean_free_path_along_worst_axis_1e-16_ohm_m2": 37.4}, "ground_state": {"method": "r²SCAN", "program": "dft", "energy_above_hull_meV_per_atom": 77, "magnetic_order": "antiferromagnetic"}, "notes_on_the_results": {"notes": ["The plasma frequency is 3.15 eV along b, 3.05 at 16° from [101] and 1.83 at 10° from [10−1], with a root mean square of 2.74. On their own k-mesh, these sums have 0.55 states per eV and atom at the Fermi level.", "The resistivity times λ is 14.8 × 10⁻¹⁶ Ω m² along b, 17.6 at 15° from [101] and 37.4 at 11° from [10−1], with a harmonic mean of 19.8."]}, "run_times": {"this_property": ["r²SCAN single point with band energies, 12 runs (14 atoms, 480 k-points, spin-polarised): from 57 s (bands at 394 k-points) to 2.3 min (bands at 119 k-points) on 16 vCPUs, summing to 15 min.", "BoltzTraP2, band interpolation and Boltzmann transport, 4 runs (14 atoms, 16 bands): from 5 s (119 irreducible k-points) to 23 s (2,254 irreducible k-points) on 4 vCPUs (AMD EPYC), summing to 39 s.", "Together these used 4.1 vCPU-hours."]}}